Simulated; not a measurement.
{"property": "core-level binding energies and their shifts (XPS)", "surface": "amorphous SiO₂ with 4.1 F per nm²", "species": "HfCp(NMe2)3 ((cyclopentadienyl)tris(dimethylamido)hafnium), adsorbed whole. Its Hf is bonded to 1 O of the surface; 1 of its N is bonded to 1 Si of the surface.", "structure_from": "r²SCAN+rVV10 in our DFT code relaxed it, after a search with a learned potential. It's the lowest structure found in which the adsorbate stays whole, and its reactions, which may lead lower, weren't searched for. In that functional it lies at -1.14 eV from the clean slab and the free adsorbate.", "series": ["Core levels after adsorption of compounds of Hf on amorphous SiO₂ with 4.1 F per nm², changing the ligands", "Core levels after adsorption of HfCp(NMe2)3 on amorphous SiO₂, changing how the surface is ended"], "slab": "The slab was cut from a glass that the learned potential PET-MAD-S 1.6 quenched from the melt, and that r²SCAN+rVV10 relaxed to zero stress. Its lower part is held, and the cut bonds there are capped with H or OH. That potential chose which silanols to condense, and annealed the top, and r²SCAN+rVV10 then chose among several forms. F took the place of every silanol's OH, and one Si bears two. Here its cell has 54 O, 29 Si, 29 H, 6 F, Hf, 11 C and 3 N in all, on 1.45 nm², which makes 0.69 of the added species per nm². This is one patch of 1.5 nm² of one glass, whose sites differ from each other and from other patches'. It has strained small rings, and hollows about 5 Å deep. Its highest filled level lies at its back. The clean face is metastable, as a rearranged form of a slab of 95 atoms lies about 1.6 eV lower in r²SCAN+rVV10.", "definition": "A binding energy is the energy that takes one electron out of that atom's core shell, with the other electrons relaxed and the nuclei held, as in the main line of an X-ray photoelectron spectrum (XPS). It counts from the clean face's vacuum level, with the substrate's own lines held where they are on the clean face, as spectra are aligned in practice. A measured spectrum counts from the sample's Fermi level, and so lies several eV lower, so it's the distances between the lines here, the substrate's included, that compare with one. A shift is this line less the other, so that a positive one is a higher binding energy. Its initial-state part is the change in the depth of the shell's Kohn–Sham level without a hole, and its final-state part is the rest, which is negative where the hole is better screened. Satellites, multiplets and vibrations are left out.", "method": "Plane-wave PAW DFT in VASP 6.6.1, in r²SCAN, HSE06 and PBEsol, all on that one structure, with a cutoff of 450 eV, real-space projectors, Gaussian smearing of 0.05 eV, the Γ point, and the Coulomb kernel cut off across the vacuum. The PAW files are O, Si_GW, H, F, Hf_sv_GW, C and N_GW. Each energy is the difference of two self-consistent total energies, with and without the hole (ΔSCF). The hole is spherical and has no spin, and the rest of the core is frozen. The runs have no spin. The electron leaves the slab. Our own classical correction turns the thin slab, with a hole in every cell, into a thick solid with one hole. It treats the hole as a charge in a layered dielectric (after Komsa and Pasquarello, Phys. Rev. Lett. 110, 095505, 2013), whose permittivity is the slab's own answer to a field in r²SCAN. With a hole the bands' fillings are held, with few or no empty bands, so VASP's warnings of too few bands and of their order are expected. The energy is minimised until a step gains under 3 meV, or for at most 16 steps (twice, if those still gain over 30), in PBEsol from the ground state's orbitals, and then in each other functional from the last one's. That aims at the state which grows out of the ground state, though where the hole pulls an empty level down, electrons can drift into it. Charges are Bader's, from critic2, and count the hole's own. They're only a rough guide to a shift, since a hole makes its atom's basin swell, and the border between two atoms of one element moves easily. So a species' gain of Bader electrons overstates what the hole draws from the slab, most of all where its atom is bonded to the surface. A bond here is a distance within about 0.4 Å of the sum of two covalent radii.", "scale": "The calculation gives only differences, so each functional is made to match one measured line of each element, which no shift depends on: Hf 4f7/2 at 14.2 eV from the Fermi level in hafnium (as given by the X-Ray Data Booklet), with HSE06 made to match r²SCAN on HfCl4 gas instead; N 1s at 405.52 eV in NH3 gas (as given by Jana and Herbert, 2023); C 1s at 290.84 eV in CH4 gas (as given by Wang and Chong, 2025); Si 2p3/2 at 107.1 eV in SiH4 gas (our estimate from the 107.3 eV that Ozaki et al., 2016 give for Si 2p, which we take for the doublet's centre); O 1s at 539.9 eV in H2O gas (as given by Ozaki et al., 2016). ", "known_errors": "Our lab check was on OH, water and small molecules on oxides, half of them on TiO₂. r²SCAN missed 14 measured shifts between two lines of one element in one sample by 0.30 eV on average, or 11% of their mean size (HSE06 by 0.31 eV and PBEsol by 0.29 eV), and by 1.1 at most, and had the right sign in 14 of the 14 of 0.2 eV or more. It missed 4 distances between lines of unlike elements by 0.34 eV on average, or 0.16% (HSE06 by 0.26 eV and PBEsol by 0.53 eV), and by 0.5 at most. That met our own marks. It had no case like this one, with such a species on this sort of substrate, so these values' errors may be larger. A transition metal's own line in a compound is less sure: r²SCAN missed 6 measured shifts of Ti, Cr, Fe and Co between gases by 0.45 eV on average, or 18% (HSE06 by 0.30 eV). The scale of Hf is set in a metallic crystal, and carries over to other materials less well. On such scales r²SCAN's binding energies of gases were off from measurements by -0.1 to +0.1 eV for Sn, -1.2 to -0.3 eV for Ti, -1.1 to -0.3 eV for Cr, +0.3 to +0.4 eV for Fe and +0.2 to +0.9 eV for Co (at most 0.3%), and no other element was tested. A distance between such a line and another element's has that error too, and shifts between like compounds should be surer. On the molecules by which we chose the PAW files, r²SCAN's shifts differed on average from those of all-electron PySCF, whose whole core relaxes, by 0.04 eV for Hf (2%; 3 molecules; 0.25 eV in the final-state part alone), 0.04 eV for N (1%; 8 molecules; 0.02 eV in the final-state part alone), 0.05 eV for C (1%; 10 molecules; 0.03 eV in the final-state part alone), 0.18 eV for Si (7%; 6 molecules; 0.11 eV in the final-state part alone) and 0.03 eV for O (2%; 8 molecules; 0.05 eV in the final-state part alone). In tests on a few insulators and semiconductors, a line moved by 0.03 eV on average and 0.16 at most with the holes twice as far apart, at the same coverage (21 holes, in PBEsol); by 0.03 eV on average and 0.10 at most with a thicker slab (9 holes, in PBEsol); by 0.01 eV on average and 0.08 at most with a finer k-mesh (15 holes, in PBEsol); by 0.03 eV on average and 0.13 at most with a cutoff of 600 eV and exact projectors (9 holes, in r²SCAN). Between our thin slabs of one compound, the distance of the substrate's own lines from each other varies by up to about 0.4 eV (0.7 in SrTiO₃). No shift of a surface species from a free molecule was checked against measurements, and such a one also has the error of the face's vacuum level. The lines are for this coverage, and include the field of the species in the other cells. In three PBEsol tests outside metals, a quarter of the coverage moved a line by 0.14 to 0.37 eV, or 14 to 27% of the species' change to the vacuum level. A line also depends on its structure: bonds 0.02 Å shorter moved one molecule's Hf 4f by 0.22 eV.", "substrate": {"about": "Its own lines are of a hole on one atom near the clean slab's middle, which is only 5 Å under its outermost atoms, moved by their initial-state shifts to the mean of that element's atoms there.", "binding_energy_eV": {"Si 2p3/2": {"r²SCAN": 109.51, "HSE06": 109.57, "PBEsol": 109.25}, "O 1s": {"r²SCAN": 538.8, "HSE06": 538.8, "PBEsol": 538.77}}, "standard_deviation_of_those_atoms'_levels_in_r²SCAN_eV": {"Si": 0.17, "O": 0.17}, "electronic_permittivity_in_the_slab's_middle_in_r²SCAN": 2.3, "change_of_the_vacuum_level_from_the_clean_face's_in_r²SCAN_eV": -0.98}, "lines": [{"line": "Hf 4f7/2", "atom": "Hf1", "which_is": "Hf in HfCp(NMe2)3, bonded to 3 N and 5 C, and to O of the surface", "atoms_like_it_with_itself": 1, "bond_lengths_ang": {"N": [2.03, 2.09, 2.37], "C": [2.47, 2.48, 2.5, 2.52, 2.54], "surface O": [2.27]}, "height_over_the_clean_face's_outermost_heavy_atom_ang": 1.6, "binding_energy_eV": {"r²SCAN": 21.64, "HSE06": 21.61, "PBEsol": 21.32}, "shifts": [{"from": "free HfCp(NMe2)3's Hf bonded to 3 N and 5 C", "eV": {"r²SCAN": 1.2, "HSE06": 1.22, "PBEsol": 1.15}, "initial-state_part_in_r²SCAN_eV": 1.76, "final-state_part_in_r²SCAN_eV": -0.56}], "in_r²SCAN": {"bader_charge_without_and_with_the_hole_e": [2.33, 2.29], "species'_gain_of_bader_electrons_with_the_hole": 0.12, "correction_for_the_hole's_images_already_included_eV": 2.55}}, {"line": "N 1s", "atom": "N2", "which_is": "N in HfCp(NMe2)3, bonded to 2 C and Hf, and to Si of the surface", "atoms_like_it_with_itself": 1, "bond_lengths_ang": {"C": [1.49, 1.49], "Hf": [2.37], "surface Si": [1.86]}, "height_over_the_clean_face's_outermost_heavy_atom_ang": 0.6, "binding_energy_eV": {"r²SCAN": 404.97, "HSE06": 405.08, "PBEsol": 405.09}, "shifts": [{"from": "free HfCp(NMe2)3's N bonded to 2 C and Hf (the mean of 3 such atoms, at 402.88 eV in r²SCAN, which lie from 402.71 to 402.98)", "eV": {"r²SCAN": 2.09, "HSE06": 2.21, "PBEsol": 2.01}, "initial-state_part_in_r²SCAN_eV": 2.55, "final-state_part_in_r²SCAN_eV": -0.46}], "in_r²SCAN": {"bader_charge_without_and_with_the_hole_e": [-1.43, -1.28], "species'_gain_of_bader_electrons_with_the_hole": 0.14, "correction_for_the_hole's_images_already_included_eV": 2.46}}, {"line": "C 1s", "atom": "C3", "which_is": "C in HfCp(NMe2)3, bonded to H, 2 C and Hf", "atoms_like_it_with_itself": 5, "bond_lengths_ang": {"H": [1.08], "C": [1.42, 1.42], "Hf": [2.5]}, "height_over_the_clean_face's_outermost_heavy_atom_ang": 1.3, "binding_energy_eV": {"r²SCAN": 290.43, "HSE06": 290.54, "PBEsol": 290.46}, "shifts": [{"from": "free HfCp(NMe2)3's C bonded to H, 2 C and Hf", "eV": {"r²SCAN": 0.5, "HSE06": 0.51, "PBEsol": 0.48}, "initial-state_part_in_r²SCAN_eV": 1.1, "final-state_part_in_r²SCAN_eV": -0.6}], "in_r²SCAN": {"bader_charge_without_and_with_the_hole_e": [-0.21, -1.31], "species'_gain_of_bader_electrons_with_the_hole": 0.07, "range_of_the_like_atoms'_initial-state_shifts_from_this_one_eV": [-0.1, 0.07], "correction_for_the_hole's_images_already_included_eV": 2.52}}, {"line": "N 1s", "atom": "N4", "which_is": "N in HfCp(NMe2)3, bonded to 2 C and Hf", "atoms_like_it_with_itself": 1, "bond_lengths_ang": {"C": [1.45, 1.46], "Hf": [2.09]}, "height_over_the_clean_face's_outermost_heavy_atom_ang": 3.5, "binding_energy_eV": {"r²SCAN": 403.3, "HSE06": 403.35, "PBEsol": 403.49}, "shifts": [{"from": "free HfCp(NMe2)3's N bonded to 2 C and Hf (the mean of 3 such atoms, at 402.88 eV in r²SCAN, which lie from 402.71 to 402.98)", "eV": {"HSE06": 0.48, "PBEsol": 0.41}, "initial-state_part_in_r²SCAN_eV": 0.97, "final-state_part_in_r²SCAN_eV": -0.54}], "in_r²SCAN": {"bader_charge_without_and_with_the_hole_e": [-1.27, -1.2], "species'_gain_of_bader_electrons_with_the_hole": 0.09, "correction_for_the_hole's_images_already_included_eV": 2.64}}, {"line": "N 1s", "atom": "N5", "which_is": "N in HfCp(NMe2)3, bonded to 2 C and Hf", "atoms_like_it_with_itself": 1, "bond_lengths_ang": {"C": [1.44, 1.46], "Hf": [2.03]}, "height_over_the_clean_face's_outermost_heavy_atom_ang": 1.9, "binding_energy_eV": {"r²SCAN": 403.57, "HSE06": 403.56, "PBEsol": 403.77}, "shifts": [{"from": "free HfCp(NMe2)3's N bonded to 2 C and Hf (the mean of 3 such atoms, at 402.88 eV in r²SCAN, which lie from 402.71 to 402.98)", "eV": {"r²SCAN": 0.7, "HSE06": 0.69, "PBEsol": 0.69}, "initial-state_part_in_r²SCAN_eV": 1.33, "final-state_part_in_r²SCAN_eV": -0.63}], "in_r²SCAN": {"bader_charge_without_and_with_the_hole_e": [-1.28, -1.19], "species'_gain_of_bader_electrons_with_the_hole": 0.08, "correction_for_the_hole's_images_already_included_eV": 2.54}}, {"line": "C 1s", "atom": "C6", "which_is": "C in HfCp(NMe2)3, bonded to 3 H and N", "atoms_like_it_with_itself": 6, "bond_lengths_ang": {"H": [1.09, 1.1, 1.1], "N": [1.44]}, "height_over_the_clean_face's_outermost_heavy_atom_ang": 2.1, "binding_energy_eV": {"r²SCAN": 291.33, "HSE06": 291.34, "PBEsol": 291.29}, "shifts": [{"from": "free HfCp(NMe2)3's C bonded to 3 H and N", "eV": {"r²SCAN": 0.58, "HSE06": 0.57, "PBEsol": 0.56}, "initial-state_part_in_r²SCAN_eV": 1.08, "final-state_part_in_r²SCAN_eV": -0.5}], "in_r²SCAN": {"bader_charge_without_and_with_the_hole_e": [0.45, -0.74], "species'_gain_of_bader_electrons_with_the_hole": 0.06, "range_of_the_like_atoms'_initial-state_shifts_from_this_one_eV": [-0.18, 0.51], "correction_for_the_hole's_images_already_included_eV": 2.55}}, {"line": "Si 2p3/2", "atom": "Si7", "which_is": "surface Si bonded to 4 O, and to N of the species", "atoms_like_it_with_itself": 1, "bond_lengths_ang": {"O": [1.67, 1.67, 1.72, 1.81], "species N": [1.86]}, "height_over_the_clean_face's_outermost_heavy_atom_ang": -1.2, "binding_energy_eV": {"r²SCAN": 109.0, "HSE06": 109.07, "PBEsol": 108.73}, "shifts": [{"from": "the substrate's own line", "eV": {"r²SCAN": -0.51, "HSE06": -0.5, "PBEsol": -0.52}, "initial-state_part_in_r²SCAN_eV": -0.01, "final-state_part_in_r²SCAN_eV": -0.5}], "in_r²SCAN": {"bader_charge_without_and_with_the_hole_e": [3.21, 3.28], "correction_for_the_hole's_images_already_included_eV": 2.38}}, {"line": "O 1s", "atom": "O8", "which_is": "surface O bonded to 2 Si, and to Hf of the species", "atoms_like_it_with_itself": 1, "bond_lengths_ang": {"Si": [1.61, 1.81], "species Hf": [2.27]}, "height_over_the_clean_face's_outermost_heavy_atom_ang": -0.5, "binding_energy_eV": {"r²SCAN": 538.06, "HSE06": 538.07, "PBEsol": 538.07}, "shifts": [{"from": "the substrate's own line", "eV": {"r²SCAN": -0.74, "HSE06": -0.74, "PBEsol": -0.7}, "initial-state_part_in_r²SCAN_eV": -0.21, "final-state_part_in_r²SCAN_eV": -0.53}], "in_r²SCAN": {"bader_charge_without_and_with_the_hole_e": [-1.59, -0.93], "correction_for_the_hole's_images_already_included_eV": 2.41}}], "agreement_of_the_functionals": {"shifts_whose_sign_they_agree_on": 8, "shifts_whose_sign_they_disagree_on": 0, "their_mean_span": "0.06 eV, or 7% of the shifts' mean size"}, "clean_face's_top_atoms'_binding_energies_in_r²SCAN_eV": ["Si bonded to F and 3 O, 1.6 Å deep: 109.78", "O bonded to 2 Si, 2.7 Å deep: 538.83", "Si bonded to 2 F and 2 O, 1.5 Å deep: 110.30", "Si bonded to 4 O, 2.1 Å deep: 109.64"], "structure": {"about": "In Å, with z along the outward normal. The atoms with lines are numbered, and the rest of the species and the slab's nearest atoms follow.", "cell_ang": [[12.048, 0.0, 0.0], [-0.184, 12.041, 0.0], [0.0, 0.0, 26.0]], "atoms": ["Hf1 0.00 0.00 0.00", "N2 1.89 0.96 -1.07", "C3 -1.16 2.19 -0.29", "N4 1.00 0.11 1.83", "N5 -0.50 -1.95 0.28", "C6 -1.67 -2.77 0.50", "Si7 1.67 0.51 -2.86", "O8 0.48 -0.63 -2.13", "C -2.47 0.33 -0.42", "C -2.21 0.59 0.95", "C -1.41 1.75 1.03", "C -1.82 1.32 -1.19", "H -3.05 -0.48 -0.82", "H -2.56 -0.01 1.78", "H -1.04 2.20 1.94", "H -0.59 3.07 -0.56", "H -1.81 1.39 -2.26", "C 0.71 -2.75 0.43", "H 0.85 -3.05 1.48", "H 0.68 -3.65 -0.19", "H 1.60 -2.18 0.15", "H -2.59 -2.19 0.42", "H -1.72 -3.60 -0.22", "H -1.65 -3.23 1.50", "C 0.39 -0.59 2.96", "C 1.83 1.16 2.38", "H -0.25 -1.40 2.63", "H 1.17 -1.00 3.62", "H -0.22 0.10 3.57", "H 2.55 0.75 3.10", "H 2.39 1.69 1.62", "H 1.23 1.91 2.93", "C 2.07 2.42 -0.86", "C 3.12 0.23 -0.64", "H 1.46 2.98 -1.56", "H 1.78 2.71 0.15", "H 3.11 2.71 -1.01", "H 3.26 0.30 0.44", "H 4.00 0.64 -1.15", "H 3.03 -0.83 -0.90", "Si -0.26 -1.79 -2.97", "O 0.48 1.30 -3.73", "O 2.84 1.62 -3.27", "O 2.42 -0.84 -3.62", "F 0.08 -3.22 -2.38", "F -0.42 5.04 -1.92", "O -1.84 -1.51 -2.87", "F -4.23 -2.30 -2.27", "O -1.07 3.40 -3.79", "O 0.25 -1.83 -4.51", "F 7.82 2.48 -2.79", "O 5.23 2.66 -2.79", "F -2.45 -3.94 -3.12", "Si 1.86 -1.78 -4.82", "Si 4.08 2.34 -3.89", "Si -3.04 -2.48 -3.27", "Si 0.03 2.54 -4.66", "F -4.26 -5.11 -1.63", "Si -1.31 4.89 -3.22"]}, "run_times": ["the ground state of a slab in VASP, in PBEsol and then r²SCAN and then HSE06, with its answer to a field (133 atoms): 1,558 s on 16 vCPUs (AMD EPYC).", "a core hole of a slab in VASP, in PBEsol and then r²SCAN and then HSE06, 8 runs (133 atoms): 686 to 1,149 s each on 16 vCPUs (AMD EPYC, Intel Xeon)."]}